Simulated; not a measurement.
{"property": "formation energy and charge levels of a defect in a 2D semiconductor or insulator", "host": "monolayer SnS (puckered)", "formula": "SnS", "defect": "the atoms of OH on a site of S", "symbol": "OH_S", "series": ["Groups on a site of S, in monolayer SnS, with what is put in changing", "Monolayers with OH on the site of an anion, with the host changing"], "method": "Plane-wave PAW DFT in our DFT code, on a free-standing monolayer that repeats only in its plane, with no symmetry and no vibrations. r²SCAN+rVV10 made 89 rough relaxations in a cell of 48 sites at one k-point, from different sites, remade bonds, random moves and net spins, and from the lowest neutral shapes among 120 relaxations in the learned potential PET-MAD and in another. r²SCAN+rVV10 relaxed the lowest few at each charge in the main cell of 100 sites at Γ, and HSE06, which has no dispersion here, relaxed the lowest few of those, and each charge's shape at the next. r²SCAN+rVV10 also tried HSE06's lowest. rev-vdW-DF2 relaxed only r²SCAN+rVV10's lowest, or failing that HSE06's. Each of these three functionals has its own lattice, which is held. Forces were brought under 0.025 eV/Å. The charges from −2 to +2 were tried. The screened hybrid is a single point on HSE06's structure. It is r²SCAN with a share of exact exchange that follows the sheet's calculated screening, from 10% at short range to 100% at long range. Spin–orbit coupling is only in the values that name it, which are single points with any moment along the normal. Each listed charge's lowest state in the main cell was tested by our DFT code's search for lower electronic states. A charged cell is corrected to a lone defect by our own form of the dielectric-slab correction (after Komsa and others, Phys. Rev. X 4, 031044), with r²SCAN+rVV10's static polarisabilities and the far atoms' potentials.", "lab_check_and_known_error": "This kind missed its lab check for levels, sites and ionisation energies, and passed it for the type of doping. The levels were measured by tunnelling in Mo and W dichalcogenides on substrates, while these sheets are free, and are themselves uncertain by 0.1 to 0.35 eV. With spin–orbit shifts added, HSE06's one-electron levels missed 21 measured depths by 0.30 eV on average (14% of the gap, against a mark of 10%), mostly by being shallower, and ordered 87% of clearly different pairs rightly. Its charge transition levels missed 12 by 0.29 eV (15%), the screened hybrid's by 0.27 (14%), and both ordered only 55% rightly. HSE06 had the measured type of doping in 24 of 26 cases, and the site, shape or spin in 10 of 14, some of them measured on thicker crystals, and two hosts' ionisation energies missed by 3% on average. Before doubtful measurements were set aside those were 25 of 29, 10 of 15 and, for three hosts, 6%. No formation energy was checked against a measurement. In r²SCAN+rVV10, and mostly in Mo and W dichalcogenides, a cell about twice as large moved formation energies and levels by 0.02 eV on average (under 1% of the mean energy or gap), though a shallow carrier's can move by 0.2. In that functional VASP repeated 49 formation energies to 0.02 eV on average (0.7% of their mean size), and 99 levels to under 0.01 eV (0.3% of the gap). In 59 cases from across this kind, a search with three times the starts found an HSE06 state that was over 0.1 eV lower (4% of a typical gap) at 10 of 195 charges, by up to 0.85 eV, though at none in a Mo or W dichalcogenide.", "definitions": "A defect counts as named while its guests stay near their sites and no other atom leaves its own by most of a bond. Other defects of the same atoms, such as swaps, weren't searched in full. Charge transition levels are thermodynamic, between the lowest shapes and spins found at each charge, and include the weakly screened energy of charging a sheet in vacuum. Of the band gaps, only the screened hybrid's and G₀W₀'s have that energy too, so a level just beyond another method's edge (a negative depth) can be inside a free sheet's gap. The screened hybrid's depths can be a few tenths of an eV too large, as its gap is mostly wider than G₀W₀'s and lacks spin–orbit coupling. A substrate or a dielectric would narrow the gap, and make donors and acceptors shallower. A carrier spreads over the cell if its mean weight on the outer half of the atoms is over 60% of that on all. A charge that is only such a carrier isn't counted, and a method that doesn't hold a charge has no value for its levels. A defect that is positive at mid-gap acts as a donor, and one that is negative as an acceptor, while a neutral one may still be a deep trap. There two charges are given where a level lies within 0.1 eV, and a neutral defect's spread carrier counts as given up. The screening length is 2π times the in-plane polarisability. One-electron levels are Kohn–Sham eigenvalues above that method's valence band, aligned by the far atoms with no charge correction. They're among the ten bands on either side of the last filled one, less those that spread over the cell. Without spin or spin–orbit coupling each holds two electrons. HSE06's solid reservoirs have r²SCAN+rVV10's cells, which are scaled to its own minimum unless they hold layers, chains or molecules. In a limit that is rich in one of the host's elements, the monolayer sets the other's, and no further compound is considered. A method in which the monolayer is unstable against its elements has no such limits. Heights count from the bent sheet, and nearest atoms are in Å from the defect's middle, with z along the normal. Moments are Hirshfeld's. A small v is a vacancy.", "notes": ["OH_S(-2) fits the model of its charge poorly, so its correction is less sure.", "At the charge +2, r²SCAN+rVV10 didn't hold a further hole at the defect."], "host_values": {"lattice_constants_Å": {"HSE06": [3.965, 4.439], "r²SCAN+rVV10": [3.959, 4.353], "rev-vdW-DF2": [4.053, 4.243]}, "bonds_in_HSE06_Å": {"Sn–S": [2.57, 2.66]}, "band_gap_eV": {"HSE06": 2.23, "screened hybrid": 3.08, "r²SCAN+rVV10": 1.87, "rev-vdW-DF2": 1.51, "r²SCAN+rVV10 with spin–orbit coupling": 1.79, "G₀W₀ from r²SCAN, on HSE06's structure": 3.07}, "valence_band_from_the_vacuum_eV": {"HSE06": -5.21, "screened hybrid": -5.67, "r²SCAN+rVV10": -4.95, "rev-vdW-DF2": -4.79, "r²SCAN+rVV10 with spin–orbit coupling": -4.96}, "static_screening_length_in_r²SCAN+rVV10_Å": 79.6, "carriers_trapped_by_the_perfect_sheet": {"about": "In the same cells and methods, the sheet with no defect was searched for a pair of holes or of electrons that traps itself, from joined atoms and broken bonds, and in HSE06 for a single carrier, from a few distortions. A positive depth means that they are lower trapped than in the band, and a negative one that the state is metastable. No barrier to trapping was calculated, and none of this was checked against a measurement.", "states": [{"carriers": "an electron", "structure_in_HSE06": "Of the host's atoms, these have drawn together: S–Sn from 3.37 to 2.67 Å. Of the host's atoms, these have drawn apart: S–Sn from 2.66 to 3.12 Å, S–Sn from 2.66 to 3.15 Å and S–Sn from 2.66 to 3.26 Å. The sheet bends by 0.3 Å across the cell. The largest moment is 0.31 μB, on Sn.", "transition": "(0/-1)", "below_the_conduction_band_eV": {"HSE06": -0.44, "screened hybrid": -0.01}}, {"carriers": "two electrons", "structure_in_HSE06": "Of the host's atoms, these have drawn together: S–Sn from 3.37 to 2.61 Å, S–Sn from 3.37 to 2.69 Å, S–Sn from 3.37 to 2.75 Å and Sn–Sn from 4.16 to 3.01 Å. Of the host's atoms, these have drawn apart: S–Sn from 2.66 to 3.18 Å, S–Sn from 2.66 to 3.24 Å and S–Sn from 2.66 to 3.52 Å. The sheet bends by 0.4 Å across the cell.", "transition": "(0/-2)", "below_the_conduction_band_eV": {"HSE06": -0.16, "screened hybrid": 0.28, "r²SCAN+rVV10": -0.3}}, {"carriers": "a hole", "structure_in_HSE06": "No bond is made or broken. The sheet bends by 0.2 Å across the cell. The largest moment is 0.32 μB, on Sn.", "transition": "(+1/0)", "above_the_valence_band_eV": {"HSE06": -0.15, "screened hybrid": 0.23}}, {"carriers": "two holes", "structure_in_HSE06": "Of the host's atoms, these have drawn together: S–Sn from 3.37 to 2.60 Å (×2). Of the host's atoms, these have drawn apart: S–Sn from 2.66 to 3.47 Å (×2). The sheet bends by 0.5 Å across the cell.", "transition": "(+2/0)", "above_the_valence_band_eV": {"HSE06": -0.08, "screened hybrid": 0.26, "r²SCAN+rVV10": -0.36}}]}, "formation_energy_eV_per_formula_unit": {"HSE06": -0.82, "r²SCAN+rVV10": -0.77, "rev-vdW-DF2": -0.83}}, "formation_energy_when_neutral_eV": {"from O₂ gas, H₂ gas and α-S": {"HSE06": -0.54, "r²SCAN+rVV10": -0.74, "rev-vdW-DF2": -0.76}, "on the two limits": "They are lower bounds, since a guest's own compounds with the host's elements may form first, which can raise them by several eV.", "Sn-rich, with O from O₂ gas and H from H₂ gas": {"HSE06": -1.36, "r²SCAN+rVV10": -1.51, "rev-vdW-DF2": -1.59}, "S-rich, with O from O₂ gas and H from H₂ gas": {"HSE06": -0.54, "r²SCAN+rVV10": -0.74, "rev-vdW-DF2": -0.76}}, "charge_with_the_Fermi_level_at_mid_gap": {"HSE06": "+1", "screened hybrid": "+1", "r²SCAN+rVV10": "+1", "rev-vdW-DF2": "+1"}, "charges_stable_within_the_gap": {"HSE06": [1, -1], "screened hybrid": [1, -1]}, "charge_transition_levels": [{"transition": "(+1/0)", "from_the_vacuum_eV": {"HSE06": -3.6, "screened hybrid": -3.73, "r²SCAN+rVV10": -3.68, "rev-vdW-DF2": -3.66, "r²SCAN+rVV10 with spin–orbit coupling": -3.7}, "above_the_valence_band_eV": {"HSE06": 1.61, "screened hybrid": 1.94, "r²SCAN+rVV10": 1.27, "rev-vdW-DF2": 1.14, "r²SCAN+rVV10 with spin–orbit coupling": 1.26}, "below_the_conduction_band_eV": {"HSE06": 0.62, "screened hybrid": 1.14, "r²SCAN+rVV10": 0.6, "rev-vdW-DF2": 0.37, "r²SCAN+rVV10 with spin–orbit coupling": 0.53}, "notes_on_the_results": {"caution": ["In HSE06 the charge 0 is never the lowest (negative U)."]}}, {"transition": "(0/-1)", "caution": "Some of these results are doubtful; see the notes after them.", "from_the_vacuum_eV": {"HSE06": -3.69, "screened hybrid": -3.8, "r²SCAN+rVV10": -3.84, "rev-vdW-DF2": -3.76, "r²SCAN+rVV10 with spin–orbit coupling": -3.84}, "above_the_valence_band_eV": {"HSE06": 1.53, "screened hybrid": 1.87, "r²SCAN+rVV10": 1.11, "rev-vdW-DF2": 1.03, "r²SCAN+rVV10 with spin–orbit coupling": 1.12}, "below_the_conduction_band_eV": {"HSE06": 0.71, "screened hybrid": 1.21, "r²SCAN+rVV10": 0.76, "rev-vdW-DF2": 0.47, "r²SCAN+rVV10 with spin–orbit coupling": 0.67}, "notes_on_the_results": {"caution": ["In HSE06 at the charge -1 the group has parted, so this level includes breaking its bond. In HSE06 the charge 0 is never the lowest (negative U)."]}}, {"transition": "(-1/-2)", "caution": "Some of these results are doubtful; see the notes after them.", "from_the_vacuum_eV": {"HSE06": -2.57, "screened hybrid": -2.55, "r²SCAN+rVV10": -2.38, "rev-vdW-DF2": -2.48, "r²SCAN+rVV10 with spin–orbit coupling": -2.42}, "above_the_valence_band_eV": {"HSE06": 2.64, "screened hybrid": 3.12, "r²SCAN+rVV10": 2.57, "rev-vdW-DF2": 2.31, "r²SCAN+rVV10 with spin–orbit coupling": 2.54}, "below_the_conduction_band_eV": {"HSE06": -0.41, "screened hybrid": -0.03, "r²SCAN+rVV10": -0.7, "rev-vdW-DF2": -0.81, "r²SCAN+rVV10 with spin–orbit coupling": -0.76}, "notes_on_the_results": {"caution": ["In HSE06 at the charge -1 the group has parted, so this level includes breaking its bond. In HSE06 and the screened hybrid the perfect sheet's own level for trapped electrons is deeper than this one or within 0.2 eV of it, so in this step the defect holds them little better, if at all."]}}, {"transition": "(+1/-1)", "caution": "Some of these results are doubtful; see the notes after them.", "from_the_vacuum_eV": {"HSE06": -3.64, "screened hybrid": -3.77, "r²SCAN+rVV10": -3.76, "rev-vdW-DF2": -3.71, "r²SCAN+rVV10 with spin–orbit coupling": -3.77}, "above_the_valence_band_eV": {"HSE06": 1.57, "screened hybrid": 1.9, "r²SCAN+rVV10": 1.19, "rev-vdW-DF2": 1.08, "r²SCAN+rVV10 with spin–orbit coupling": 1.19}, "below_the_conduction_band_eV": {"HSE06": 0.66, "screened hybrid": 1.18, "r²SCAN+rVV10": 0.68, "rev-vdW-DF2": 0.42, "r²SCAN+rVV10 with spin–orbit coupling": 0.6}, "notes_on_the_results": {"caution": ["In HSE06 at the charge -1 the group has parted, so this level includes breaking its bond."]}}], "agreement_of_the_methods": "HSE06, r²SCAN+rVV10 and rev-vdW-DF2 agree on the sign of the formation energy from the elements, and span 0.22 eV, or 29% of the largest. HSE06, screened hybrid, r²SCAN+rVV10 and rev-vdW-DF2 agree on its charge at mid-gap. From the vacuum, the 4 functionals' (+1/0) levels span 0.13 eV, or 6% of HSE06's gap. From the vacuum, the 4 functionals' (0/-1) levels span 0.15 eV, or 7% of HSE06's gap. From the vacuum, the 4 functionals' (-1/-2) levels span 0.19 eV, or 9% of HSE06's gap. From the vacuum, the 4 functionals' (+1/-1) levels span 0.13 eV, or 6% of HSE06's gap.", "states": [{"charge": 1, "method": "HSE06", "net_spin_μB": 0, "structure": "One O lies 0.49 Å inwards and 0.40 Å sideways from a site of S, with 1 H at 0.96 Å and 2 Sn at 2.19 and 2.26 Å. From it, that site's other neighbours are 1 Sn at 3.21 Å. One H lies 0.18 Å outwards and 0.34 Å sideways from a site of S, with 1 O at 0.96 Å. Of the host's atoms, these have drawn together: S–Sn from 3.37 to 2.76 Å. The sheet bends by 0.2 Å across the cell.", "Bader_charges_e": ["O -1.29", "H +0.56"], "one_electron_levels_in_the_gap_eV": {"HSE06": [], "r²SCAN+rVV10 with spin–orbit coupling": []}, "charge_correction_eV": 0.51, "nearest_atoms": ["O 0.14 0.31 0.49", "H -0.14 -0.31 1.18", "Sn -0.09 -0.39 -1.57", "Sn 1.71 1.76 1.23", "Sn -2.34 2.19 1.29", "Sn -2.08 -2.72 1.50", "Sn 1.82 -2.72 1.37", "S 1.81 2.32 -1.25", "S -2.06 -2.02 -0.97", "S 1.81 -2.20 -1.14", "S -2.12 2.30 -1.23", "S 3.76 0.08 0.96"]}, {"charge": 0, "method": "HSE06", "net_spin_μB": 1, "structure": "One O lies 0.52 Å inwards and 0.56 Å sideways from a site of S, with 1 H at 0.98 Å and 2 Sn at 2.16 and 2.24 Å. From it, that site's other neighbours are 1 Sn at 3.49 Å. One H lies 0.05 Å inwards and 0.28 Å sideways from a site of S, with 1 O at 0.98 Å.", "largest_moments_μB": ["Sn 0.51", "H 0.06"], "Bader_charges_e": ["O -1.30", "H +0.53"], "one_electron_levels_in_the_gap_eV": {"HSE06": ["1.13: up, filled, 58% on Sn, 23% on S, 16% on H"], "r²SCAN+rVV10 with spin–orbit coupling": ["0.97: filled", "1.67: empty"]}, "nearest_atoms": ["O -0.41 -0.08 0.53", "H 0.41 0.08 1.02", "Sn 0.00 -0.47 -1.56", "Sn -1.73 1.57 1.29", "Sn 2.29 1.79 1.70", "Sn -1.87 -2.66 1.31", "S -1.91 -2.26 -1.24", "S -1.82 2.28 -1.15", "Sn 2.06 -2.68 1.48", "S 2.15 2.21 -0.84", "S 2.02 -2.06 -1.00", "S -3.83 0.00 0.95", "S 4.16 -0.01 1.19"], "next_states_found": [{"higher_by_eV": {"HSE06": 0.19}, "net_spin_μB": 1, "structure": "One O lies 0.49 Å inwards and 0.40 Å sideways from a site of S, with 1 H at 0.97 Å and 2 Sn at 2.19 and 2.28 Å. From it, that site's other neighbours are 1 Sn at 2.99 Å. One H lies 0.14 Å outwards and 0.40 Å sideways from a site of S, with 1 O at 0.97 Å."}, {"higher_by_eV": {"HSE06": 0.85}, "net_spin_μB": 1, "structure": "One O lies 0.54 Å inwards and 0.51 Å sideways from a site of S, with 3 Sn at 2.11 and 2.17 (×2) Å. One H lies 0.45 Å beyond the sheet's outer plane of atoms, bridging two atoms, with 2 Sn at 2.02 and 2.04 Å. Around a taken site of S, Sn–Sn has closed from 3.96 to 3.38 Å. The sheet bends by 0.2 Å across the cell."}]}, {"charge": -1, "method": "HSE06", "net_spin_μB": 0, "structure": "One O lies 0.54 Å inwards and 0.58 Å sideways from a site of S, with 3 Sn at 2.11 and 2.17 (×2) Å. One H lies 0.28 Å beyond the sheet's outer plane of atoms, bridging two atoms, with 2 Sn at 1.99 Å. Around a taken site of S, Sn–Sn has closed from 3.96 to 3.41 Å. Of the host's atoms, these have drawn apart: S–Sn from 2.66 to 3.12 Å (×2). The sheet bends by 0.2 Å across the cell.", "Bader_charges_e": ["O -1.33", "H -0.46"], "one_electron_levels_in_the_gap_eV": {"HSE06": [], "r²SCAN+rVV10 with spin–orbit coupling": []}, "charge_correction_eV": 0.51, "nearest_atoms": ["O 0.00 1.15 0.58", "H 0.00 -1.15 1.90", "Sn 1.75 -2.10 1.80", "Sn -1.74 -2.10 1.80", "Sn 0.00 0.21 -1.30", "Sn -1.71 2.29 1.28", "Sn 1.71 2.29 1.28", "S 0.00 -4.02 1.35", "S -2.00 2.88 -1.21", "S 2.00 2.88 -1.21", "S 1.86 -1.59 -0.70", "S -1.86 -1.60 -0.70", "S 3.86 0.65 1.15", "S -3.86 0.65 1.15", "S 0.00 5.07 0.93"], "next_states_found": [{"higher_by_eV": {"HSE06": 0.19}, "net_spin_μB": 0, "structure": "One Sn lies 0.47 Å outwards and 1.17 Å sideways from a site of Sn, with 2 S at 2.60 and 2.68 Å and 1 Sn at 2.95 Å. From it, that site's other neighbours are 2 S at 3.43 and 4.27 Å. One O lies 0.50 Å inwards and 0.54 Å sideways from a site of S, with 1 H at 0.98 Å and 2 Sn at 2.17 and 2.22 Å. From it, that site's other neighbours are 1 Sn at 3.49 Å. One H lies 0.29 Å sideways from a site of S, with 1 O at 0.98 Å. Those two sites are 6.21 Å apart. Of the host's atoms, these have drawn together: S–Sn from 3.37 to 2.73 Å. The sheet bends by 0.5 Å across the cell."}, {"higher_by_eV": {"HSE06": 0.26}, "net_spin_μB": 0, "structure": "One O lies 0.07 Å outwards and 1.33 Å sideways from a site of S, with 1 H at 0.97 Å and 3 Sn at 2.24 and 2.42 (×2) Å. From it, that site's other neighbours are 2 Sn at 3.66 Å. One H lies 0.64 Å outwards and 0.53 Å sideways from a site of S, with 1 O at 0.97 Å. Around a taken site of S, Sn–Sn has closed from 3.96 to 3.44 Å. The sheet bends by 0.2 Å across the cell."}]}, {"charge": -2, "method": "HSE06", "net_spin_μB": 1, "structure": "One O lies 1.32 Å from the sheet's middle plane, with 1 H at 0.96 Å and 2 Sn at 2.21 and 2.29 Å. One H lies 0.97 Å outwards and 0.80 Å sideways from a site of S, with 1 O at 0.96 Å. From it, that site's other neighbours are 3 Sn at 2.68, 3.19 and 3.33 Å. Around a taken site of S, Sn–Sn has closed from 4.16 to 3.20 Å. Of the host's atoms, these have drawn together: S–Sn from 3.37 to 2.73 Å, S–Sn from 3.37 to 2.79 Å and Sn–Sn from 4.16 to 3.04 Å. Of the host's atoms, these have drawn apart: S–Sn from 2.66 to 3.15 Å and S–Sn from 2.66 to 3.44 Å. The sheet bends by 0.3 Å across the cell.", "largest_moments_μB": ["Sn 0.38", "Sn 0.22", "S 0.06"], "Bader_charges_e": ["O -1.30", "H +0.56"], "one_electron_levels_in_the_gap_eV": {"HSE06": ["0.95: up, filled, 74% on Sn, 23% on S", "1.15: up, filled, 70% on Sn, 27% on S", "1.09: down, filled, 75% on Sn, 21% on S", "1.99: down, empty, 69% on Sn, 28% on S"], "r²SCAN+rVV10 with spin–orbit coupling": ["0.74: filled", "0.90: filled", "1.03: filled", "1.57: empty"]}, "charge_correction_eV": 2.0, "nearest_atoms": ["O -0.09 -0.70 1.53", "H -0.08 -0.03 2.22", "Sn 0.22 0.54 -0.38", "Sn -1.71 -2.18 1.80", "Sn 2.02 2.37 1.26", "Sn -1.70 2.53 1.21", "Sn 2.21 -2.04 1.71", "S 0.29 -3.87 1.36", "S -2.02 -2.06 -0.71", "S 2.16 -1.59 -0.77", "S -3.69 0.74 1.13", "S 2.17 3.06 -1.24", "S -1.85 3.13 -1.27"], "next_states_found": [{"higher_by_eV": {"HSE06": 0.18}, "net_spin_μB": 1, "structure": "One O lies 0.51 Å beyond the sheet's outer plane of atoms, with 1 H at 0.98 Å and 2 Sn at 2.19 and 2.21 Å. One H lies 0.29 Å outwards and 0.84 Å sideways from a site of S, with 1 O at 0.98 Å. From it, that site's other neighbours are 3 Sn at 2.58, 2.78 and 3.30 Å. Around a taken site of S, Sn–Sn has closed from 3.96 to 3.21 Å. Of the host's atoms, these have drawn together: Sn–Sn from 4.16 to 3.12 Å. Of the host's atoms, these have drawn apart: S–Sn from 2.66 to 3.16 Å. The sheet bends by 0.4 Å across the cell."}]}], "lowest_neutral_shapes_of_the_search": [{"method": "r²SCAN+rVV10, roughly, in the small cell", "above_the_lowest_eV": 0.0, "net_spin_μB": 1, "structure": "One O lies 0.52 Å inwards and 0.54 Å sideways from a site of S, with 1 H at 0.99 Å and 2 Sn at 2.16 and 2.26 Å. From it, that site's other neighbours are 1 Sn at 3.45 Å. One H lies 0.05 Å inwards and 0.31 Å sideways from a site of S, with 1 O at 0.99 Å."}, {"method": "r²SCAN+rVV10, roughly, in the small cell", "above_the_lowest_eV": 0.13, "net_spin_μB": 1, "structure": "One O lies 0.51 Å inwards and 0.41 Å sideways from a site of S, with 1 H at 0.99 Å and 2 Sn at 2.19 and 2.26 Å. From it, that site's other neighbours are 1 Sn at 2.94 Å. One H lies 0.09 Å outwards and 0.40 Å sideways from a site of S, with 1 O at 0.99 Å."}, {"method": "r²SCAN+rVV10, roughly, in the small cell", "above_the_lowest_eV": 0.18, "net_spin_μB": 1, "structure": "One O lies 0.23 Å outwards and 0.68 Å sideways from a site of S, with 1 H at 0.99 Å and 2 Sn at 2.21 Å. From it, that site's other neighbours are 1 Sn at 3.48 Å. One H lies 0.67 Å inwards and 0.30 Å sideways from a site of S, with 1 O at 0.99 Å."}, {"method": "r²SCAN+rVV10, roughly, in the small cell", "above_the_lowest_eV": 0.19, "net_spin_μB": 1, "structure": "One O lies 0.53 Å inwards and 0.38 Å sideways from a site of S, with 1 H at 0.98 Å and 2 Sn at 2.17 and 2.23 Å. From it, that site's other neighbours are 1 Sn at 3.10 Å. One H lies 0.12 Å outwards and 0.41 Å sideways from a site of S, with 1 O at 0.98 Å."}], "run_times": ["r²SCAN+rVV10 single point in our DFT code (48 atoms): 20 s on 4 vCPUs (AMD EPYC).", "r²SCAN+rVV10 rough relaxations of the search, up to eight in turn, in our DFT code, 16 runs (49 atoms): 88 to 3,488 s each on 4 vCPUs (AMD EPYC 9755).", "relaxations with a learned potential, and not DFT (49 atoms): 4 s on one shared H100.", "relaxations with the learned potential PET-MAD, and not DFT (49 atoms): 184 s on 16 vCPUs (AMD EPYC).", "r²SCAN+rVV10 single point in our DFT code, 6 runs (100 to 101 atoms): 44 to 176 s each on 16 vCPUs (AMD EPYC, AMD EPYC 9755, Intel Xeon Platinum 8488C).", "r²SCAN+rVV10 relaxation in our DFT code, 13 runs (101 atoms): 165 to 612 s each on 16 vCPUs (AMD EPYC 9755, Intel Xeon 6975P-C).", "HSE06 single point in our DFT code (100 atoms): 16 s on one H200.", "HSE06 relaxation in our DFT code, 13 runs (101 atoms): 16 to 40 s each on one H100.", "HSE06 search for a lower electronic state in our DFT code, 4 runs (101 atoms): 43 to 54 s each on one H100.", "r²SCAN+rVV10 search for a lower electronic state in our DFT code, 4 runs (101 atoms): 260 to 499 s each on 16 vCPUs (AMD EPYC 9755, Intel Xeon Platinum 8488C).", "screened hybrid single point in our DFT code (100 atoms): 37 s on one H200.", "screened hybrid single point with a search for a lower electronic state in our DFT code, 4 runs (101 atoms): 51 to 145 s each on one H100.", "rev-vdW-DF2 single point in our DFT code (100 atoms): 46 s on 16 vCPUs (AMD EPYC).", "rev-vdW-DF2 relaxation with a search for a lower electronic state in our DFT code, 4 runs (101 atoms): 181 to 581 s each on 16 vCPUs (AMD EPYC 9755, Intel Xeon 6975P-C, Intel Xeon Platinum 8259CL).", "r²SCAN+rVV10 spin–orbit single point in our DFT code (100 atoms): 11 s on one H200.", "r²SCAN+rVV10 spin–orbit single point with a search for a lower electronic state in our DFT code, 4 runs (101 atoms): 15 to 35 s each on one H100."]}